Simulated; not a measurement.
{"formula": "Sc8PdAg2", "space_group": "C2/m", "property": "relaxed structure and formation energy", "method": {"name": "r²SCAN", "program": "dft", "known_error": "On alloys and other crystals with few anions or none in our tests, it missed measured formation enthalpies by 0.05 eV per atom and volumes by 1.5% on average. Its competing phases and elements may have used any of our builds. Put on one zero, their energies agreed within 0.13 meV per atom in nine of ten, but about one magnetic run in fifty ended in another state."}, "notes": ["A learned potential took the relaxation's first steps, and DFT finished it. No distortion of lower symmetry was looked for, except any that an order of spins or orbitals brings, so the crystal may be unstable against one.", "The hull is built from a list of measured and predicted phases of these elements, in the same method. Most of those were relaxed by a learned potential and then loosely by DFT, which in a few left the potential's cell as it was.", "In our tests the cohesive energies of 22 transition metals missed by 0.4 eV per atom on average, and a compound carries its elements' errors in proportion.", "The states at the Fermi level are averaged over about 0.1 eV.", "A label such as Sc1 counts that element's sites, in the structure's order.", "The formation energy is relative to hcp Sc (ferromagnetic in r²SCAN, unlike the real metal; the moments lower that metal by about 40 meV per Sc atom), fcc Pd (ferromagnetic in r²SCAN, unlike the real metal; the moments lower that metal by about 10 meV per Pd atom) and fcc Ag.", "Our list of phases has no other structure of this formula, so none was compared."], "caution": "Some of these results are doubtful; see the notes after them.", "structure": {"cell": {"a": 16.125, "b": 4.875, "c": 6.452, "beta": 108.73}, "sites": [["Sc", "4i", 0.0927, 0, 0.444], ["Sc", "4i", 0.1634, 0, 0.9649], ["Sc", "4i", 0.3042, 0, 0.7031], ["Sc", "4i", 0.4746, 0, 0.2208], ["Pd", "2a", 0, 0, 0], ["Ag", "4i", 0.3175, 0, 0.2954]], "relaxed_in": "r²SCAN", "before_relaxation": {"source": "a calculated one from the Alexandria database", "space_group": "C2/m", "cell": {"a": 16.142, "b": 4.869, "c": 6.507, "beta": 109.26}, "sites": [["Sc", "4i", 0.0942, 0, 0.443], ["Sc", "4i", 0.1633, 0, 0.9605], ["Sc", "4i", 0.3055, 0, 0.7077], ["Sc", "4i", 0.4747, 0, 0.2194], ["Pd", "2a", 0, 0, 0], ["Ag", "4i", 0.3172, 0, 0.2986]]}}, "values": {"formation_energy_eV_per_atom": -0.25, "energy_above_hull_meV_per_atom": 58, "cohesive_energy_eV_per_atom": 4.07, "band_gap_eV": 0.0, "states_at_fermi_level_per_eV_per_atom": 0.57, "unenhanced_sommerfeld_coefficient_mJ_per_K2_per_mol_of_atoms": 1.34, "density_g_per_cm3": 4.71, "volume_Å3_per_atom": 21.83, "magnetic_order": "antiferromagnetic", "kind_of_order_is_decided_in_this_method": false, "net_moment_μB_per_formula_unit": 0.0, "dimensions_of_bonding": 3, "is_polar": false, "nearest_neighbours_Å": {"Sc–Ag": 2.7, "Sc–Pd": 2.72}, "neighbours": {"Sc1": "1 Pd at 2.77 Å, 2 Ag at 3.05 Å and 10 Sc at 3.14 to 3.65 Å", "Sc2": "3 Ag (1 at 2.70 and 2 at 3.03 Å), 1 Pd at 2.72 Å and 9 Sc at 3.18 to 3.62 Å", "Sc3": "3 Ag (1 at 2.71 and 2 at 3.13 Å) and 10 Sc at 3.18 to 3.59 Å", "Sc4": "1 Ag at 2.73 Å, 2 Pd at 2.92 Å and 10 Sc at 3.14 to 3.65 Å", "Pd": "8 Sc (2 at 2.72, 2 at 2.77 and 4 at 2.92 Å) [cube]", "Ag": "9 Sc at 2.70 to 3.13 Å"}, "lowest_mixture_of_other_formulas": [{"formula": "Sc10PdAg3", "space_group": "P6_3/mmc", "share_of_atoms": 0.849, "formation_energy_eV_per_atom": -0.292, "structure_is_by_analogy": true}, {"formula": "Sc2Pd", "space_group": "Fd-3m", "share_of_atoms": 0.091, "formation_energy_eV_per_atom": -0.662, "structure_is_from": "the Materials Project"}, {"formula": "Sc", "share_of_atoms": 0.061}], "energy_above_that_mixture_meV_per_atom": 58}, "notes_on_the_results": {"notes": ["The magnetic order is undecided, since the lowest states are too close to rank with confidence. DFT often gives a metal weak moments that the real one lacks, so this one's may not be real."]}, "run_times": {"relaxation_and_ground_state": ["The learned potential PET-MAD, first guess at the structure, which DFT may not use (11 atoms): 13 s on 4 vCPUs (AMD EPYC).", "r²SCAN single point, 2 runs (11 atoms): 13 s (144 k-points, light settings) and 26 s (48 k-points, spin-polarised) on 4 vCPUs (AMD EPYC).", "r²SCAN single point, 17 runs (spin-polarised): from 11 s (11 atoms, 144 k-points, light settings) to 2.2 min (44 atoms, 48 k-points, light settings) on 16 vCPUs (AMD EPYC), summing to 14 min.", "r²SCAN relaxation, 2 runs (spin-polarised, 4 steps): 30 s (11 atoms, 200 k-points) and 90 s (22 atoms, 192 k-points) on 16 vCPUs (AMD EPYC).", "r²SCAN single point with band energies (22 atoms, 192 k-points, bands at 154 k-points, spin-polarised): 2.3 min on 16 vCPUs (AMD EPYC).", "Together these used 5.0 vCPU-hours."]}}